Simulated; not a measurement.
{"formula": "Cu6AlSn", "space_group": "P-6m2", "property": "Mössbauer parameters", "of": {"nucleus": "119Sn"}, "method": {"name": "r²SCAN", "program": "dft", "known_error": "In our tests its isomer shifts missed 27 measured ones by 0.12 mm/s on average, and its splittings were typically a quarter off, and too large for tin(II)."}, "notes": ["The parameters are for atoms at rest. Velocities are for the γ ray of 23.87 keV. The splitting has the sign of eQVzz, for the excited level's tabulated quadrupole moment Q of −132 mb (Stone, IAEA, INDC(NDS)-0833, 2021).", "The isomer shift is against CaSnO₃ or SnO₂, from the density at the nucleus by a straight line that is fitted to the measured shifts of 27 sites. How well it ranks similar crystals hasn't been tested.", "Spin–orbit coupling is left out, which can move the gradients at and beside Sn. In our tests it moved some heavy elements' by next to nothing, and Bi's in Bi₂Se₃ by over half.", "The remaining notes are on the crystal's structure and ground state.", "r²SCAN puts grey tin, the reference for Sn, about 0.1 eV per atom too far below white tin, the metal (against the real difference in Mehl et al., arXiv:2010.07168). So a metal's formation energy can be about 0.1 eV too high for each Sn atom, as our fit to measured intermetallics also finds, with a wide scatter. That changes its energy above the hull only where elemental Sn is a competing phase."], "caution": "Some of these results are doubtful; see the notes after them.", "structure": {"cell": {"a": 5.338, "c": 4.235}, "sites": [["Cu", "3j", 0.5096, 0.4904, 0], ["Cu", "3k", 0.833, 0.167, 0.5], ["Al", "1a", 0, 0, 0], ["Sn", "1d", "1/3", "2/3", 0.5]], "relaxed_in": "r²SCAN", "starting_structure": "a calculated one from the Alexandria database"}, "values": {"sites": {"Sn": {"isomer_shift_mm_per_s": 1.47, "quadrupole_splitting_mm_per_s": 0.06}}}, "ground_state": {"method": "r²SCAN", "program": "dft", "energy_above_hull_meV_per_atom": 45, "magnetic_order": "none"}, "notes_on_the_results": {"notes": ["At Sn, a coarser mesh of k-points changes the quadrupole splitting by 0.02 mm/s.", "So its gradient, in 10²¹ V/m², isn't given as a value: Vzz = −0.73 along c and η = 0.09.", "By Löwdin's projections, Sn's valence shell holds 1.50 s and 3.39 p electrons, of which the p orbital along the axis of Vzz holds 1.16 electrons, and the two across it 1.11 each on average. These counts move charge from anions to cations, so they compare only between sites with like neighbours, and to about 0.03 electron. In our tests an imbalance of under 0.2 electron followed the gradient poorly. In a few test crystals an s electron was worth about +3.6 mm/s of shift, and a p electron −0.4.", "The remaining notes are on the crystal's structure and ground state.", "The crystal's relaxation began in space group Amm2 with 8 atoms in the primitive cell, and ended within 0.03 Å of the higher symmetry of space group P-6m2."]}, "run_times": {"this_property": ["r²SCAN single point with electric field gradients, 2 runs (8 atoms): 32 s (1,872 k-points) and 58 s (4,096 k-points) on 16 vCPUs.", "r²SCAN single point (8 atoms, 864 k-points): 77 s on 4 vCPUs (Intel Xeon).", "Together these used 29 vCPU-minutes."]}}